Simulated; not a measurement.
{"formula": "Ca2LaSbO6", "space_group": "P2_1/c", "property": "infrared spectrum", "method": {"name": "r²SCAN, from the harmonic vibrations at Γ and the Born charges", "program": "dft", "known_error": "In our tests of r²SCAN on 200 measured infrared and Raman lines of 41 crystals, half of the frequencies were within 1.6% and nine in ten within 7%, soft ones worst, but no intensity was compared with a measurement."}, "notes": ["By symmetry, the optical modes are 12Ag + 12Bg, seen in Raman spectra alone; and 17Au + 16Bu, seen in infrared spectra alone.", "Only a few kinds of bond are examined in naming a mode's motion, so it may also stretch others.", "The lines are at their harmonic, transverse frequencies. Stability away from Γ wasn't calculated. Intensities are areas, averaged over directions and for a mole of the formula as it's written. A relative one has the largest as 100, and is null where symmetry forbids the line. Brackets give the direction of the field that is absorbed. Only the main shares of the kinetic energy are given.", "The values leave out spin–orbit coupling.", "The remaining notes are on the crystal's structure and ground state.", "A real form can lie above another if it is made at high pressure or temperature. DFT can also misrank two forms, as r²SCAN puts rutile above anatase, and hcp Co above bcc.", "The gap in r²SCAN is typically 20 to 30% too narrow, by our tests."], "caution": "Some of these results are doubtful; see the notes after them.", "structure": {"cell": {"a": 5.67, "b": 5.984, "c": 10.044, "beta": 124.73}, "sites": [["Ca", "4e", 0.2497, 0.0488, 0.737], ["La", "2a", 0, 0, 0], ["Sb", "2d", 0.5, 0, 0.5], ["O", "4e", 0.1551, 0.0756, 0.278], ["O", "4e", 0.2553, 0.6708, 0.046], ["O", "4e", 0.4191, 0.2249, 0.0838]], "relaxed_in": "r²SCAN", "starting_structure": "a calculated one from the Materials Project"}, "values": {"infrared_active_lines": 33, "strongest_line_cm-1": 342, "its_intensity_km_per_mol": 1005, "total_intensity_km_per_mol": 8164, "highest_polar_longitudinal_frequency_cm-1": 702, "lines": [{"frequency_cm-1": 50, "symmetry": "Bu (⊥ b)", "relative_intensity": 29, "raman_active": false, "kinetic_energy": "O 41%, La 30%, Sb 19%"}, {"frequency_cm-1": 72, "symmetry": "Au (∥ b)", "relative_intensity": 7, "raman_active": false, "kinetic_energy": "La 60%, O 16%"}, {"frequency_cm-1": 94, "symmetry": "Au (∥ b)", "relative_intensity": 0, "raman_active": false, "kinetic_energy": "La 35%, Sb 33%, O 28%"}, {"frequency_cm-1": 94, "symmetry": "Ag", "relative_intensity": null, "raman_active": true, "kinetic_energy": "Ca 52%, O 48%"}, {"frequency_cm-1": 108, "symmetry": "Au (∥ b)", "relative_intensity": 2, "raman_active": false, "kinetic_energy": "La 56%, Sb 19%"}, {"frequency_cm-1": 111, "symmetry": "Bu (⊥ b)", "relative_intensity": 18, "raman_active": false, "kinetic_energy": "La 56%, Ca 19%, O 18%"}, {"frequency_cm-1": 133, "symmetry": "Bg", "relative_intensity": null, "raman_active": true, "kinetic_energy": "O 74%, Ca 26%", "motion": "turns SbO₆ groups"}, {"frequency_cm-1": 137, "symmetry": "Bu (⊥ b)", "relative_intensity": 16, "raman_active": false, "kinetic_energy": "La 43%, Ca 29%, O 17%"}, {"frequency_cm-1": 145, "symmetry": "Ag", "relative_intensity": null, "raman_active": true, "kinetic_energy": "O 76%, Ca 24%", "motion": "turns SbO₆ groups"}, {"frequency_cm-1": 150, "symmetry": "Au (∥ b)", "relative_intensity": 3, "raman_active": false, "kinetic_energy": "Ca 47%, La 21%, O 21%"}, {"frequency_cm-1": 160, "symmetry": "Bu (⊥ b)", "relative_intensity": 32, "raman_active": false, "kinetic_energy": "Sb 46%, O 21%, La 18%"}, {"frequency_cm-1": 171, "symmetry": "Au (∥ b)", "relative_intensity": 11, "raman_active": false, "kinetic_energy": "Sb 33%, Ca 30%, O 22%"}, {"frequency_cm-1": 176, "symmetry": "Bu (⊥ b)", "relative_intensity": 5, "raman_active": false, "kinetic_energy": "La 56%, Ca 31%"}, {"frequency_cm-1": 192, "symmetry": "Bg", "relative_intensity": null, "raman_active": true, "kinetic_energy": "Ca 78%, O 22%"}, {"frequency_cm-1": 194, "symmetry": "Ag", "relative_intensity": null, "raman_active": true, "kinetic_energy": "Ca 94%"}, {"frequency_cm-1": 195, "symmetry": "Au (∥ b)", "relative_intensity": 9, "raman_active": false, "kinetic_energy": "La 47%, O 23%, Ca 20%"}, {"frequency_cm-1": 198, "symmetry": "Bu (⊥ b)", "relative_intensity": 47, "raman_active": false, "kinetic_energy": "Ca 48%, O 39%"}, {"frequency_cm-1": 203, "symmetry": "Au (∥ b)", "relative_intensity": 2, "raman_active": false, "kinetic_energy": "O 61%, Ca 29%", "motion": "bends SbO₆ groups"}, {"frequency_cm-1": 208, "symmetry": "Bg", "relative_intensity": null, "raman_active": true, "kinetic_energy": "O 50%, Ca 50%"}, {"frequency_cm-1": 215, "symmetry": "Au (∥ b)", "relative_intensity": 19, "raman_active": false, "kinetic_energy": "Ca 49%, Sb 32%, O 15%"}, {"frequency_cm-1": 218, "symmetry": "Bg", "relative_intensity": null, "raman_active": true, "kinetic_energy": "Ca 55%, O 45%"}, {"frequency_cm-1": 248, "symmetry": "Ag", "relative_intensity": null, "raman_active": true, "kinetic_energy": "Ca 56%, O 44%"}, {"frequency_cm-1": 254, "symmetry": "Bg", "relative_intensity": null, "raman_active": true, "kinetic_energy": "O 58%, Ca 42%"}, {"frequency_cm-1": 256, "symmetry": "Au (∥ b)", "relative_intensity": 0, "raman_active": false, "kinetic_energy": "O 61%, Ca 25%", "motion": "bends SbO₆ groups"}, {"frequency_cm-1": 256, "symmetry": "Ag", "relative_intensity": null, "raman_active": true, "kinetic_energy": "Ca 58%, O 42%"}, {"frequency_cm-1": 262, "symmetry": "Bu (⊥ b)", "relative_intensity": 4, "raman_active": false, "kinetic_energy": "Ca 47%, O 24%, Sb 17%"}, {"frequency_cm-1": 272, "symmetry": "Bg", "relative_intensity": null, "raman_active": true, "kinetic_energy": "O 63%, Ca 37%", "motion": "turns SbO₆ groups"}, {"frequency_cm-1": 281, "symmetry": "Bu (⊥ b)", "relative_intensity": 7, "raman_active": false, "kinetic_energy": "O 68%, Ca 19%", "motion": "bends SbO₆ groups"}, {"frequency_cm-1": 291, "symmetry": "Au (∥ b)", "relative_intensity": 23, "raman_active": false, "kinetic_energy": "O 54%, Ca 30%"}, {"frequency_cm-1": 300, "symmetry": "Ag", "relative_intensity": null, "raman_active": true, "kinetic_energy": "O 89%", "motion": "turns SbO₆ groups"}, {"frequency_cm-1": 305, "symmetry": "Bu (⊥ b)", "relative_intensity": 2, "raman_active": false, "kinetic_energy": "O 48%, Ca 26%, Sb 24%", "motion": "bends SbO₆ groups"}, {"frequency_cm-1": 313, "symmetry": "Au (∥ b)", "relative_intensity": 0, "raman_active": false, "kinetic_energy": "O 76%, Sb 16%", "motion": "bends SbO₆ groups"}, {"frequency_cm-1": 342, "symmetry": "Au (∥ b)", "relative_intensity": 100, "raman_active": false, "kinetic_energy": "O 62%, Sb 27%", "motion": "bends SbO₆ groups"}, {"frequency_cm-1": 346, "symmetry": "Bu (⊥ b)", "relative_intensity": 54, "raman_active": false, "kinetic_energy": "O 59%, Sb 27%", "motion": "bends SbO₆ groups"}, {"frequency_cm-1": 353, "symmetry": "Bu (⊥ b)", "relative_intensity": 57, "raman_active": false, "kinetic_energy": "O 83%", "motion": "bends SbO₆ groups"}, {"frequency_cm-1": 371, "symmetry": "Bu (⊥ b)", "relative_intensity": 93, "raman_active": false, "kinetic_energy": "O 71%, Sb 24%", "motion": "bends SbO₆ groups"}, {"frequency_cm-1": 379, "symmetry": "Ag", "relative_intensity": null, "raman_active": true, "kinetic_energy": "O 97%", "motion": "bends SbO₆ groups"}, {"frequency_cm-1": 389, "symmetry": "Bg", "relative_intensity": null, "raman_active": true, "kinetic_energy": "O 94%", "motion": "bends SbO₆ groups"}, {"frequency_cm-1": 402, "symmetry": "Au (∥ b)", "relative_intensity": 13, "raman_active": false, "kinetic_energy": "O 65%, Sb 25%", "motion": "bends SbO₆ groups"}, {"frequency_cm-1": 404, "symmetry": "Ag", "relative_intensity": null, "raman_active": true, "kinetic_energy": "O 99%", "motion": "bends SbO₆ groups"}, {"frequency_cm-1": 418, "symmetry": "Bu (⊥ b)", "relative_intensity": 13, "raman_active": false, "kinetic_energy": "O 78%", "motion": "bends SbO₆ groups"}, {"frequency_cm-1": 422, "symmetry": "Ag", "relative_intensity": null, "raman_active": true, "kinetic_energy": "O 100%", "motion": "bends SbO₆ groups"}, {"frequency_cm-1": 424, "symmetry": "Bg", "relative_intensity": null, "raman_active": true, "kinetic_energy": "O 99%", "motion": "bends SbO₆ groups"}, {"frequency_cm-1": 450, "symmetry": "Bg", "relative_intensity": null, "raman_active": true, "kinetic_energy": "O 99%", "motion": "bends SbO₆ groups"}, {"frequency_cm-1": 457, "symmetry": "Au (∥ b)", "relative_intensity": 3, "raman_active": false, "kinetic_energy": "O 87%", "motion": "bends SbO₆ groups"}, {"frequency_cm-1": 494, "symmetry": "Ag", "relative_intensity": null, "raman_active": true, "kinetic_energy": "O 100%", "motion": "stretches Sb–O antisymmetrically"}, {"frequency_cm-1": 521, "symmetry": "Bg", "relative_intensity": null, "raman_active": true, "kinetic_energy": "O 100%", "motion": "stretches Sb–O antisymmetrically"}, {"frequency_cm-1": 524, "symmetry": "Ag", "relative_intensity": null, "raman_active": true, "kinetic_energy": "O 100%", "motion": "stretches Sb–O antisymmetrically"}, {"frequency_cm-1": 541, "symmetry": "Bu (⊥ b)", "relative_intensity": 31, "raman_active": false, "kinetic_energy": "O 96%", "motion": "stretches Sb–O antisymmetrically"}, {"frequency_cm-1": 542, "symmetry": "Au (∥ b)", "relative_intensity": 53, "raman_active": false, "kinetic_energy": "O 90%", "motion": "stretches Sb–O antisymmetrically"}, {"frequency_cm-1": 545, "symmetry": "Au (∥ b)", "relative_intensity": 16, "raman_active": false, "kinetic_energy": "O 92%", "motion": "stretches Sb–O antisymmetrically"}, {"frequency_cm-1": 548, "symmetry": "Bu (⊥ b)", "relative_intensity": 48, "raman_active": false, "kinetic_energy": "O 94%", "motion": "stretches Sb–O antisymmetrically"}, {"frequency_cm-1": 602, "symmetry": "Bu (⊥ b)", "relative_intensity": 64, "raman_active": false, "kinetic_energy": "O 93%", "motion": "stretches Sb–O antisymmetrically"}, {"frequency_cm-1": 602, "symmetry": "Au (∥ b)", "relative_intensity": 30, "raman_active": false, "kinetic_energy": "O 93%", "motion": "stretches Sb–O antisymmetrically"}, {"frequency_cm-1": 626, "symmetry": "Bg", "relative_intensity": null, "raman_active": true, "kinetic_energy": "O 96%", "motion": "stretches Sb–O antisymmetrically"}, {"frequency_cm-1": 693, "symmetry": "Ag", "relative_intensity": null, "raman_active": true, "kinetic_energy": "O 100%", "motion": "stretches Sb–O symmetrically"}, {"frequency_cm-1": 693, "symmetry": "Bg", "relative_intensity": null, "raman_active": true, "kinetic_energy": "O 100%", "motion": "stretches Sb–O symmetrically"}]}, "ground_state": {"method": "r²SCAN", "program": "dft", "energy_above_hull_meV_per_atom": 64, "magnetic_order": "none"}, "notes_on_the_results": {"notes": ["The second strongest line, at 371 cm⁻¹, is 93% as strong as the strongest, so a small error could make them change places.", "The Born charges, as means over directions and each element's atoms, are 2.39 for Ca, 4.27 for La, 4.87 for Sb and −2.32 for O. A line's dipole needn't follow from the mean Born charges, since their principal values run from −3.38 to −1.73 for O.", "The remaining notes are on the crystal's structure and ground state.", "The crystal lies 64 meV per atom above another structure of this formula, one from the Materials Project in space group Pc."]}, "run_times": {"this_property": ["r²SCAN DFPT Γ-point phonons, permittivity and Born charges with their ground state (20 atoms, 36 k-points, further k-points of its own for the field's response): 47 s on 16 vCPUs (AMD EPYC)."]}}